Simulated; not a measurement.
{"formula": "BaSnRuO6", "space_group": "P-31c", "property": "relaxed structure and formation energy", "method": {"name": "r²SCAN", "program": "dft", "known_error": "On oxides and halides in our tests, it missed measured formation enthalpies by 0.07 eV per atom and volumes by 1% on average. Its competing phases and elements may have used any of our builds. Put on one zero, their energies agreed within 0.13 meV per atom in nine of ten, but about one magnetic run in fifty ended in another state."}, "notes": ["A learned potential took the relaxation's first steps, and DFT finished it. No distortion of lower symmetry was looked for, except any that an order of spins or orbitals brings, so the crystal may be unstable against one.", "The values with spin–orbit coupling rest on a further run, with no atom moved and the spins started along c. All the others leave it out.", "The hull is built from a list of measured and predicted phases of these elements, in the same method. Most of those were relaxed by a learned potential and then loosely by DFT, which in a few left the potential's cell as it was.", "In our tests the cohesive energies of 22 transition metals missed by 0.4 eV per atom on average, and a compound carries its elements' errors in proportion.", "Our list of phases has no other structure of this formula, so none was compared.", "Its gap is called direct or indirect in the zone of the magnetic cell, which is twice as large as the crystal's primitive cell and folds its bands.", "The magnetic orders were compared without spin–orbit coupling, which is strong on Ru, and can change which is lowest.", "r²SCAN can choose the wrong magnetic order, or give one to a crystal that really has none."], "caution": "Some of these results are doubtful; see the notes after them.", "values": {"formation_energy_eV_per_atom": -1.746, "energy_above_hull_meV_per_atom": 86, "cohesive_energy_eV_per_atom": 4.93, "band_gap_eV": 0.43, "gap_is_direct": false, "least_direct_gap_eV": 0.46, "density_g_per_cm3": 5.36, "volume_Å3_per_atom": 15.6, "magnetic_order": "antiferromagnetic", "kind_of_order_is_decided_in_this_method": true, "net_moment_μB_per_formula_unit": 0.0, "formation_energy_with_spin_orbit_eV_per_atom": -1.745, "band_gap_with_spin_orbit_eV": 0.43, "dimensions_of_bonding": 3, "is_polar": false, "nearest_neighbours_Å": {"Ru–O": 1.92, "Sn–O": 2.06, "Ba–O": 2.72}, "neighbours": {"Ba": "6 O at 2.72 Å [BaO₆ octahedron, angles 84 to 96°]", "Sn": "6 O at 2.06 Å [SnO₆ octahedron, angles 75 to 101°]", "Ru": "6 O at 1.92 Å [RuO₆ octahedron, angles 82 to 101°]", "O": "1 Ru at 1.92 Å, 1 Sn at 2.06 Å (Ru–O–Sn 102°) and 1 Ba at 2.72 Å"}, "shortest_distances_of_other_pairs_Å": {"Sn–Ru": 3.09}, "lowest_mixture_of_other_formulas": [{"formula": "Ba3Ru2O9", "space_group": "R-3c", "share_of_atoms": 0.389, "formation_energy_eV_per_atom": -2.036, "structure_is_from": "Alexandria"}, {"formula": "SnO2", "space_group": "P4_2/mnm", "share_of_atoms": 0.333, "formation_energy_eV_per_atom": -1.869, "structure_is_from": "the Materials Project"}, {"formula": "BaRu2O6", "space_group": "P-31m", "share_of_atoms": 0.25, "formation_energy_eV_per_atom": -1.666, "structure_is_by_analogy": true}, {"formula": "O2", "space_group": "C2/m", "share_of_atoms": 0.028, "formation_energy_eV_per_atom": -0.028, "structure_is_from": "the Materials Project"}], "energy_above_that_mixture_meV_per_atom": 86}, "structure": {"cell": {"a": 5.354, "c": 11.311}, "sites": [["Ba", "2b", 0, 0, 0], ["Sn", "2c", "1/3", "2/3", 0.25], ["Ru", "2d", "2/3", "1/3", 0.25], ["O", "12i", 0.0203, 0.4035, 0.6513]], "relaxed_in": "r²SCAN", "before_relaxation": {"source": "a calculated one from the Alexandria database", "space_group": "P-31c", "cell": {"a": 5.424, "c": 11.491}, "sites": [["Ba", "2b", 0, 0, 0], ["Sn", "2c", "1/3", "2/3", 0.25], ["Ru", "2d", "2/3", "1/3", 0.25], ["O", "12i", 0.02, 0.3992, 0.6519]]}}, "notes_on_the_results": {"notes": ["In a separate calculation of its elastic constants at 0 K, a strain lowered the structure's energy, so it came out mechanically unstable. These values are for it undistorted.", "Through its 6 O, Ba shares corners with 6 Sn and 6 Ru. Through its 6 O, Sn shares edges with 3 Ru, and corners with 6 Ba. Through its 6 O, Ru shares edges with 3 Sn, and corners with 6 Ba.", "The formation energy is relative to bcc Ba, grey Sn, hcp Ru and O₂ molecules.", "In its magnetic order, a distortion strains the crystal by up to 2.4% and shifts atoms by up to 0.06 Å, which is averaged out in the structure that is given. Before that averaging, Ru has 6 O (2 at 1.86, 2 at 1.94 and 2 at 1.95 Å).", "Without a U, the gap in r²SCAN of a compound with moments on an open d shell can be several times too narrow."]}, "run_times": {"relaxation_and_ground_state": ["The learned potential PET-MAD, first guess at the structure, which DFT may not use (18 atoms): 18 s on 4 vCPUs (AMD EPYC).", "r²SCAN single point, 5 runs (18 atoms): from 12 s (108 k-points, light settings) to 50 s (108 k-points, spin-polarised, light settings) on 4 vCPUs (AMD EPYC), summing to 2.1 min.", "r²SCAN single point, 14 runs (spin-polarised): from 9 s (18 atoms, 75 k-points, light settings) to 47 s (36 atoms, 72 k-points, light settings) on 16 vCPUs (AMD EPYC), summing to 5.7 min.", "r²SCAN relaxation, 3 runs (spin-polarised): from 23 s (18 atoms, 196 k-points, 6 steps) to 74 s (36 atoms, 72 k-points, 11 steps) on 16 vCPUs (AMD EPYC), summing to 2.7 min.", "r²SCAN single point with band energies, 3 runs (36 atoms, spin-polarised): from 25 s (24 k-points, bands at 13 k-points) to 74 s (72 k-points, bands at 94 k-points) on 16 vCPUs (AMD EPYC), summing to 2.4 min.", "r²SCAN+SOC single point with band energies (36 atoms, 24 k-points, bands at 13 k-points): 5.9 min on 16 vCPUs (AMD EPYC).", "Together these used 4.6 vCPU-hours."]}}